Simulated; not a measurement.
{"formula": "Mn5Ge3", "space_group": "P6_3/mcm", "property": "pair of antisites", "of": {"defect": "Ge and Mn on each other's sites", "charge": 0}, "method": {"name": "r²SCAN supercell, relaxed in a fixed cell", "program": "dft", "known_error": "It wasn't checked against measurement; in seven tests a larger cell changed it by up to 0.34 eV, and may change it by more where the two atoms aren't neighbours or leave their sites."}, "notes": ["Two nearby atoms of unlike elements, from among Ge and Mn, were exchanged in a ferromagnetic supercell of 96 atoms that repeats every 10.0 Å, and all atoms were relaxed in the fixed cell.", "An element's sites are numbered in the order in which the structure lists them.", "The remaining notes are on the crystal's structure and ground state.", "r²SCAN can give a metal moments that are too large, or that the real one lacks, and can choose the wrong order.", "r²SCAN's large moments on Mn made several metals' volumes over 5% too large in our tests."], "values": {"energy_to_exchange_two_nearby_atoms_eV": 1.94}, "structure": {"cell": {"a": 7.19, "c": 5.002}, "sites": [["Mn", "4d", "1/3", "2/3", 0], ["Mn", "6g", 0.2413, 0, 0.25], ["Ge", "6g", 0.6052, 0, 0.25]], "relaxed_in": "r²SCAN", "starting_structure": "a calculated one from the Materials Project"}, "ground_state": {"method": "r²SCAN", "program": "dft", "energy_above_hull_meV_per_atom": 0, "magnetic_order": "ferromagnetic"}, "notes_on_the_results": {"notes": ["The cheapest pair is Ge–Mn2 (2.48 Å), whose exchange takes 1.94 eV.", "The mean distance to the atoms that were nearest to each site goes from 2.58 to 2.62 Å with Mn on Ge's site (8 Mn and 1 Ge, which end at 2.41 to 2.78 Å) and from 2.61 to 3.00 Å with Ge on Mn2's site (1 Mn and 4 Ge, which end at 2.41 to 3.47 Å). The distances that shorten by 0.4 Å or more, to under 3.6 Å, are 2 Ge–Mn from 3.01 to 2.47 Å. One Ge atom moves by 0.9 Å.", "The exchanged atoms' moments: Mn −3.5 μB, against +3.5 on its own site. Each is counted in a sphere whose size follows the atom's shortest bond, so part of a change can come from that. It changes the crystal's net moment by −6.79 μB.", "A learned potential (PET-OMat) gave DFT its first guesses. It also pushed the atoms around this pair to look for other minima, and the lowest that it reached in that way led DFT to the same energy as another starting structure. Also relaxed: Ge–Mn2 (2.73 Å), 0.18 eV higher; Ge–Mn2 (2.62 Å), 0.59 eV higher. A further pair was relaxed only with that potential, which puts Ge–Mn1 (2.54 Å) higher, though it can misrank them."]}, "run_times": {"this_property": ["The learned potential PET-OMat, relaxations of a supercell with an antisite pair (96 atoms, 4 defect positions): 38 s on 16 vCPUs (Intel Xeon).", "r²SCAN relaxation in a fixed cell, 9 runs (96 atoms, 3×3×3 k-mesh, spin-polarised): from 6.5 min (4 steps) to 11 min (6 steps) on 16 vCPUs, summing to 82 min.", "r²SCAN single point, 5 runs (spin-polarised): from 31 s (16 atoms, 900 k-points) to 6.4 min (96 atoms, 3×3×3 k-mesh) on 16 vCPUs (AMD EPYC), summing to 23 min.", "r²SCAN single point (16 atoms, 162 k-points, spin-polarised): 26 s on 4 vCPUs (AMD EPYC).", "r²SCAN single point (96 atoms, 150 k-points, spin-polarised): 36 min on 32 vCPUs (Intel Xeon).", "Together these used 47 vCPU-hours.", "Its runs, timed or not, include those on the perfect crystal."]}}